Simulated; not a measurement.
{"series": "Responses to fields and strains: Fluorite oxides with 1 Ca on cation sites and 1 anion vacancy, in a cell of 32 formula units, as a (111) film at -2% strain", "what_changes": "the host", "about": "These values are gathered from the members' own records, and the series may have further members that aren't given here. A pair of members is compared in the methods that have both. The methods disagree on it if two put it in opposite orders, each by more than any stated margin, and it's otherwise too close to tell if one is within that margin. Signs are counted likewise. A percentage is null where the mean size is within the margin. Agreement between methods doesn't show that they're right.", "quantities": [{"quantity": "the polar phase's static permittivity normal to the film", "methods_and_checks": ["DFT, for one domain at 0 K, from structures that the learned potential PET-MAD proposed. Each functional has its own relaxations. Against measurements, the static permittivity of stress-free cells in r²SCAN+rVV10 had errors of −31 to +145% (8 values) in HfO2 and its alloys and −11 to +27% (6 values) in ZrO2 and its alloys."], "members": [{"member": "Hf0.5Zr0.5O2", "r²SCAN+rVV10": 23.8, "r²SCAN": 24.6, "PBEsol": 25.2, "LDA": 23.8}, {"member": "HfO2", "r²SCAN+rVV10": 21.7, "r²SCAN": 22.5, "PBEsol": 23.1, "LDA": 21.8}, {"member": "ZrO2", "r²SCAN+rVV10": 26.0, "r²SCAN": 26.9, "PBEsol": 27.4, "LDA": 25.6}], "agreement": {"margin": 0.3, "all methods": {"on_each_member's_sign": {"agree": 3, "disagree": 0}, "on_each_pair's_order": {"agree": 3, "disagree": 0}}, "r²SCAN against r²SCAN+rVV10": {"on_each_member's_sign": {"agree": 3, "disagree": 0}, "on_each_pair's_order": {"agree": 3, "disagree": 0}, "mean_difference": 0.833, "mean_absolute_difference_as_percent_of_the_mean_size": 3.5, "mean_absolute_difference_in_changes_between_members_as_percent_of_their_mean_size": 2.3}, "PBEsol against r²SCAN+rVV10": {"on_each_member's_sign": {"agree": 3, "disagree": 0}, "on_each_pair's_order": {"agree": 3, "disagree": 0}, "mean_difference": 1.4, "mean_absolute_difference_as_percent_of_the_mean_size": 5.9, "mean_absolute_difference_in_changes_between_members_as_percent_of_their_mean_size": 0.0}, "LDA against r²SCAN+rVV10": {"on_each_member's_sign": {"agree": 3, "disagree": 0}, "on_each_pair's_order": {"agree": 3, "disagree": 0}, "mean_difference": -0.1, "mean_absolute_difference_as_percent_of_the_mean_size": 0.7, "mean_absolute_difference_in_changes_between_members_as_percent_of_their_mean_size": 11.6}}}, {"quantity": "the polar phase's e33, in C/m²", "methods_and_checks": ["DFT, for one domain at 0 K, from structures that the learned potential PET-MAD proposed. Each functional has its own relaxations. Signs are for an axis along the polarisation, as counted from the fluorite structure. This quantity wasn't checked against measurements in HfO2 or ZrO2."], "members": [{"member": "Hf0.5Zr0.5O2", "r²SCAN+rVV10": -1.89, "r²SCAN": -1.61, "PBEsol": -1.76, "LDA": -2.09}, {"member": "HfO2", "r²SCAN+rVV10": -1.69, "r²SCAN": -1.47, "PBEsol": -1.59, "LDA": -1.82}, {"member": "ZrO2", "r²SCAN+rVV10": -2.13, "r²SCAN": -1.81, "PBEsol": -1.98, "LDA": -2.41}], "agreement": {"margin": 0.015, "all methods": {"on_each_member's_sign": {"agree": 3, "disagree": 0}, "on_each_pair's_order": {"agree": 3, "disagree": 0}}, "r²SCAN against r²SCAN+rVV10": {"on_each_member's_sign": {"agree": 3, "disagree": 0}, "on_each_pair's_order": {"agree": 3, "disagree": 0}, "mean_difference": 0.273, "mean_absolute_difference_as_percent_of_the_mean_size": 14.4, "mean_absolute_difference_in_changes_between_members_as_percent_of_their_mean_size": 22.7}, "PBEsol against r²SCAN+rVV10": {"on_each_member's_sign": {"agree": 3, "disagree": 0}, "on_each_pair's_order": {"agree": 3, "disagree": 0}, "mean_difference": 0.127, "mean_absolute_difference_as_percent_of_the_mean_size": 6.7, "mean_absolute_difference_in_changes_between_members_as_percent_of_their_mean_size": 11.4}, "LDA against r²SCAN+rVV10": {"on_each_member's_sign": {"agree": 3, "disagree": 0}, "on_each_pair's_order": {"agree": 3, "disagree": 0}, "mean_difference": -0.203, "mean_absolute_difference_as_percent_of_the_mean_size": 10.7, "mean_absolute_difference_in_changes_between_members_as_percent_of_their_mean_size": 34.1}}}, {"quantity": "the polar phase's d33 with its plane clamped, in pm/V", "methods_and_checks": ["DFT, for one domain at 0 K, from structures that the learned potential PET-MAD proposed. Each functional has its own relaxations. Signs are for an axis along the polarisation, as counted from the fluorite structure. This quantity wasn't checked against measurements in HfO2 or ZrO2."], "members": [{"member": "Hf0.5Zr0.5O2", "r²SCAN+rVV10": -3.8, "r²SCAN": -4.07, "PBEsol": -3.75, "LDA": -3.43}, {"member": "HfO2", "r²SCAN+rVV10": -3.05, "r²SCAN": -3.34, "PBEsol": -3.1, "LDA": -2.71}, {"member": "ZrO2", "r²SCAN+rVV10": -4.39, "r²SCAN": -4.68, "PBEsol": -4.31, "LDA": -4.04}], "agreement": {"margin": 0.05, "all methods": {"on_each_member's_sign": {"agree": 3, "disagree": 0}, "on_each_pair's_order": {"agree": 3, "disagree": 0}}, "r²SCAN against r²SCAN+rVV10": {"on_each_member's_sign": {"agree": 3, "disagree": 0}, "on_each_pair's_order": {"agree": 3, "disagree": 0}, "mean_difference": -0.283, "mean_absolute_difference_as_percent_of_the_mean_size": 7.6, "mean_absolute_difference_in_changes_between_members_as_percent_of_their_mean_size": 1.5}, "PBEsol against r²SCAN+rVV10": {"on_each_member's_sign": {"agree": 3, "disagree": 0}, "on_each_pair's_order": {"agree": 3, "disagree": 0}, "mean_difference": 0.0267, "mean_absolute_difference_as_percent_of_the_mean_size": 1.6, "mean_absolute_difference_in_changes_between_members_as_percent_of_their_mean_size": 9.7}, "LDA against r²SCAN+rVV10": {"on_each_member's_sign": {"agree": 3, "disagree": 0}, "on_each_pair's_order": {"agree": 3, "disagree": 0}, "mean_difference": 0.353, "mean_absolute_difference_as_percent_of_the_mean_size": 9.4, "mean_absolute_difference_in_changes_between_members_as_percent_of_their_mean_size": 2.2}}}, {"quantity": "the tetragonal phase's static permittivity normal to the film, with its fourfold axis at about 55° to the film's normal", "methods_and_checks": ["DFT, for one domain at 0 K, from structures that the learned potential PET-MAD proposed. Each functional has its own relaxations. Against measurements, the static permittivity of stress-free cells in r²SCAN+rVV10 had errors of −31 to +145% (8 values) in HfO2 and its alloys and −11 to +27% (6 values) in ZrO2 and its alloys."], "members": [{"member": "Hf0.5Zr0.5O2", "note": "In every method the tetragonal cell has distorted with the cell's own period, and only 37 to 41% of the Hf and Zr that could have eight bonds keep them. That can halve its permittivity.", "r²SCAN+rVV10": 28.9, "r²SCAN": 30.4, "PBEsol": 29.9, "LDA": 29.0}, {"member": "HfO2", "note": "In every method the tetragonal cell has distorted with the cell's own period, and only 7 to 22% of the Hf and Zr that could have eight bonds keep them. That can halve its permittivity. The tetragonal phase's atoms moved further after its cell was relaxed, which leaves a stress of 1.3 GPa in PBEsol.", "r²SCAN+rVV10": 36.2, "r²SCAN": 50.2, "LDA": 35.2}, {"member": "ZrO2", "note": "In r²SCAN the tetragonal cell has distorted with the cell's own period, and only 7% of the Hf and Zr that could have eight bonds keep them. That can halve its permittivity. The other methods are in a less distorted form.", "r²SCAN+rVV10": 58.3, "r²SCAN": 17.7, "PBEsol": 62.6, "LDA": 47.2}]}]}